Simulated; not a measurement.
{"formula": "Ca2V3O8", "space_group": "C2/m", "property": "infrared spectrum", "method": {"name": "r²SCAN+U (U = 1 eV on V), from the harmonic vibrations at Γ and the Born charges, with those charges from Berry phases, and with the electronic permittivity in HSE06", "program": "dft", "known_error": "In our tests of r²SCAN on 200 measured infrared and Raman lines of 41 crystals, half of the frequencies were within 1.6% and nine in ten within 7%, soft ones worst, but no intensity was compared with a measurement; none of those tests was on a magnet."}, "notes": ["In our tests HSE06's electronic permittivity was 5% below the measured one in MnO, and 7 to 25% below PBEsol+U's in four oxides.", "By symmetry, the optical modes are 10Ag + 8Bg, seen in Raman spectra alone; and 7Au + 11Bu, seen in infrared spectra alone.", "Only a few kinds of bond are examined in naming a mode's motion, so it may also stretch others.", "The lines are at their harmonic, transverse frequencies. Stability away from Γ wasn't calculated. Intensities are areas, averaged over directions and for a mole of the formula as it's written. A relative one has the largest as 100, and is null where symmetry forbids the line. Brackets give the direction of the field that is absorbed. Only the main shares of the kinetic energy are given.", "The remaining notes are on the crystal's structure and ground state.", "r²SCAN+U can choose the wrong magnetic order, or give one to a crystal that really has none.", "A U can give moments to a compound with one d electron that really has none, as it does the metal SrVO₃, and VO₂, whose ions really pair."], "caution": "The crystal's structure or ground state is in some doubt; see the notes after the results.", "structure": {"cell": {"a": 11.136, "b": 6.189, "c": 4.872, "beta": 111.26}, "sites": [["Ca", "4i", 0.2758, 0, 0.8403], ["V", "2a", 0, 0, 0], ["V", "4h", 0, 0.2707, 0.5], ["O", "4i", 0.0996, 0, 0.3934], ["O", "4i", 0.3975, 0, 0.5455], ["O", "8j", 0.1039, 0.2183, 0.8866]], "relaxed_in": "r²SCAN+U (U = 1 eV on V)", "starting_structure": "a calculated one from the Materials Project"}, "values": {"infrared_active_lines": 18, "strongest_line_cm-1": 556, "its_intensity_km_per_mol": 2820, "total_intensity_km_per_mol": 14936, "highest_polar_longitudinal_frequency_cm-1": 849, "lines": [{"frequency_cm-1": 153, "symmetry": "Bu (⊥ b)", "relative_intensity": 1, "raman_active": false, "kinetic_energy": "V 83%"}, {"frequency_cm-1": 163, "symmetry": "Bg", "relative_intensity": null, "raman_active": true, "kinetic_energy": "V 76%"}, {"frequency_cm-1": 186, "symmetry": "Au (∥ b)", "relative_intensity": 4, "raman_active": false, "kinetic_energy": "V 52%, Ca 37%"}, {"frequency_cm-1": 187, "symmetry": "Bg", "relative_intensity": null, "raman_active": true, "kinetic_energy": "Ca 38%, O 34%, V 28%"}, {"frequency_cm-1": 209, "symmetry": "Ag", "relative_intensity": null, "raman_active": true, "kinetic_energy": "Ca 63%, O 37%"}, {"frequency_cm-1": 210, "symmetry": "Bu (⊥ b)", "relative_intensity": 62, "raman_active": false, "kinetic_energy": "O 51%, Ca 39%"}, {"frequency_cm-1": 217, "symmetry": "Ag", "relative_intensity": null, "raman_active": true, "kinetic_energy": "Ca 72%, O 23%"}, {"frequency_cm-1": 221, "symmetry": "Bu (⊥ b)", "relative_intensity": 11, "raman_active": false, "kinetic_energy": "Ca 56%, V 26%, O 18%"}, {"frequency_cm-1": 231, "symmetry": "Ag", "relative_intensity": null, "raman_active": true, "kinetic_energy": "Ca 54%, O 45%"}, {"frequency_cm-1": 233, "symmetry": "Au (∥ b)", "relative_intensity": 40, "raman_active": false, "kinetic_energy": "O 53%, Ca 30%, V 17%", "motion": "stretches V–O"}, {"frequency_cm-1": 261, "symmetry": "Bg", "relative_intensity": null, "raman_active": true, "kinetic_energy": "O 76%, Ca 16%"}, {"frequency_cm-1": 262, "symmetry": "Bu (⊥ b)", "relative_intensity": 75, "raman_active": false, "kinetic_energy": "O 58%, V 25%, Ca 17%", "motion": "stretches V–O"}, {"frequency_cm-1": 287, "symmetry": "Au (∥ b)", "relative_intensity": 40, "raman_active": false, "kinetic_energy": "V 59%, O 36%", "motion": "stretches V–O"}, {"frequency_cm-1": 317, "symmetry": "Bg", "relative_intensity": null, "raman_active": true, "kinetic_energy": "V 45%, O 27%, Ca 27%"}, {"frequency_cm-1": 324, "symmetry": "Bu (⊥ b)", "relative_intensity": 18, "raman_active": false, "kinetic_energy": "O 54%, Ca 31%, V 16%"}, {"frequency_cm-1": 345, "symmetry": "Ag", "relative_intensity": null, "raman_active": true, "kinetic_energy": "O 81%, V 19%", "motion": "stretches V–O"}, {"frequency_cm-1": 347, "symmetry": "Au (∥ b)", "relative_intensity": 22, "raman_active": false, "kinetic_energy": "O 91%"}, {"frequency_cm-1": 354, "symmetry": "Bu (⊥ b)", "relative_intensity": 5, "raman_active": false, "kinetic_energy": "O 85%"}, {"frequency_cm-1": 357, "symmetry": "Bg", "relative_intensity": null, "raman_active": true, "kinetic_energy": "O 82%"}, {"frequency_cm-1": 389, "symmetry": "Ag", "relative_intensity": null, "raman_active": true, "kinetic_energy": "O 72%, V 22%"}, {"frequency_cm-1": 410, "symmetry": "Ag", "relative_intensity": null, "raman_active": true, "kinetic_energy": "O 67%, V 29%"}, {"frequency_cm-1": 429, "symmetry": "Bu (⊥ b)", "relative_intensity": 16, "raman_active": false, "kinetic_energy": "V 61%, O 37%"}, {"frequency_cm-1": 446, "symmetry": "Bg", "relative_intensity": null, "raman_active": true, "kinetic_energy": "O 92%", "motion": "stretches V–O"}, {"frequency_cm-1": 456, "symmetry": "Au (∥ b)", "relative_intensity": 71, "raman_active": false, "kinetic_energy": "O 89%", "motion": "stretches V–O"}, {"frequency_cm-1": 492, "symmetry": "Bu (⊥ b)", "relative_intensity": 2, "raman_active": false, "kinetic_energy": "O 98%", "motion": "stretches V–O"}, {"frequency_cm-1": 499, "symmetry": "Bg", "relative_intensity": null, "raman_active": true, "kinetic_energy": "O 93%", "motion": "stretches V–O"}, {"frequency_cm-1": 530, "symmetry": "Au (∥ b)", "relative_intensity": 0, "raman_active": false, "kinetic_energy": "O 86%", "motion": "stretches V–O"}, {"frequency_cm-1": 556, "symmetry": "Bu (⊥ b)", "relative_intensity": 100, "raman_active": false, "kinetic_energy": "O 60%, V 38%", "motion": "stretches V–O"}, {"frequency_cm-1": 563, "symmetry": "Ag", "relative_intensity": null, "raman_active": true, "kinetic_energy": "O 92%"}, {"frequency_cm-1": 573, "symmetry": "Bg", "relative_intensity": null, "raman_active": true, "kinetic_energy": "O 81%, V 19%", "motion": "stretches V–O"}, {"frequency_cm-1": 616, "symmetry": "Ag", "relative_intensity": null, "raman_active": true, "kinetic_energy": "O 85%, V 15%", "motion": "stretches V–O"}, {"frequency_cm-1": 618, "symmetry": "Bu (⊥ b)", "relative_intensity": 39, "raman_active": false, "kinetic_energy": "O 73%, V 27%", "motion": "stretches V–O"}, {"frequency_cm-1": 638, "symmetry": "Au (∥ b)", "relative_intensity": 3, "raman_active": false, "kinetic_energy": "O 98%", "motion": "stretches V–O"}, {"frequency_cm-1": 642, "symmetry": "Bu (⊥ b)", "relative_intensity": 20, "raman_active": false, "kinetic_energy": "O 84%, V 16%", "motion": "stretches V–O"}, {"frequency_cm-1": 686, "symmetry": "Ag", "relative_intensity": null, "raman_active": true, "kinetic_energy": "O 99%", "motion": "stretches V–O"}, {"frequency_cm-1": 718, "symmetry": "Ag", "relative_intensity": null, "raman_active": true, "kinetic_energy": "O 99%", "motion": "stretches V–O"}]}, "ground_state": {"method": "r²SCAN+U", "program": "dft", "energy_above_hull_meV_per_atom": 23, "magnetic_order": "ferromagnetic", "kind_of_order_is_decided_in_this_method": false}, "notes_on_the_results": {"notes": ["The Born charges, as means over directions and each element's atoms, are 2.66 for Ca, 4.56 for V and −2.38 for O. A line's dipole needn't follow from the mean Born charges, since their principal values run from 2.15 to 3.55 for Ca, from 2.08 to 7.96 for V and from −3.73 to −1.08 for O.", "The remaining notes are on the crystal's structure and ground state.", "The magnetic order is undecided, since the lowest states are too close to rank with confidence.", "The gap depends on the order: in r²SCAN+U and on the same k-points, another state, with opposed spins and no net moment, has a gap that is 0.08 eV wider."]}, "run_times": {"this_property": ["r²SCAN+U finite-difference Γ-point phonons with their ground state (13 atoms, 135 k-points, spin-polarised): 11 min on 16 vCPUs (AMD EPYC).", "r²SCAN+U single point with Berry-phase polarisation, 24 runs (13 atoms, 288 k-points, spin-polarised): 43 s to 2.2 min each on 16 vCPUs (AMD EPYC), summing to 32 min.", "HSE06 single point (13 atoms, 60 k-points, spin-polarised): 2.2 min on 16 vCPUs (AMD EPYC).", "HSE06 DFPT permittivity and Born charges with their ground state (13 atoms, 60 k-points, spin-polarised): 13 min on 32 vCPUs (AMD EPYC).", "Together these used 19 vCPU-hours."]}}